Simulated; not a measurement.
{"formula": "Rb4Th2(P2Se6)3", "space_group": "P-1", "property": "point defect", "of": {"defect": "Th vacancy", "site": ["Th", "2i", 0.1948, 0.7755, 0.2784]}, "method": {"name": "HSE06 supercell at one k-point, with the atoms held where r²SCAN+rVV10 left them after a search in PBEsol, and corrected for its size", "program": "VASP 6.6.1, with our DFT code for the band gap and the permittivities, and pydefect 0.10.1 for the correction"}, "notes": ["Charges from +2 to −2 were calculated, in a supercell of 60 atoms whose images lie 10.3 Å apart. There, at one mean-value k-point, away from Γ, VASP relaxed 21 defect structures with PBEsol, and then, with r²SCAN+rVV10, the best at each charge that the defect held. A relaxation stops, often at its first step in the second functional, once it is predicted to gain under 4 meV more in the first or 8 meV in the second, and that gain is counted. One that runs out of steps may have up to 50 meV left. The size correction (after Kumagai and Oba) uses a static permittivity of 9.2 to 11.9 by axis. Of three sites it is on the one that is lowest at a charge of 0, by 0.00 and 0.46 eV in PBEsol. Its other charges were started only there, and on another site its levels may differ. Of the four sites that Th has, only three were calculated.", "Only the nearest neighbours are listed, so longer bonds may be left out.", "The remaining notes are on the crystal's structure and ground state.", "A measured crystal that otherwise matches it is reported with a distortion to a lower symmetry, which the calculated one lacks.", "The gap in r²SCAN+rVV10 is typically 20 to 30% too narrow, by our tests."], "caution": "Some of these results are doubtful; see the notes after them.", "values": {"host_band_gap_eV": 2.33, "stable_charges": null, "transition_levels": [{"charges": "+2/0", "above_valence_band_eV": null, "below_conduction_band_eV": null}, {"charges": "0/-1", "above_valence_band_eV": 1.07, "below_conduction_band_eV": 1.27}, {"charges": "-1/-2", "above_valence_band_eV": 1.08, "below_conduction_band_eV": 1.25}]}, "structure": {"cell": {"a": 10.3, "b": 10.546, "c": 16.693, "alpha": 90.4, "beta": 107.74, "gamma": 91.85}, "sites": [["Rb", "2i", 0.0239, 0.2521, 0.0321], ["Rb", "2i", 0.2585, 0.3186, 0.3705], ["Rb", "2i", 0.296, 0.8296, 0.6522], ["Rb", "2i", 0.4541, 0.7394, 0.9597], ["Th", "2i", 0.1948, 0.7755, 0.2784], ["Th", "2i", 0.2266, 0.2813, 0.6705], ["P", "2i", 0.0444, 0.9579, 0.7739], ["P", "2i", 0.0704, 0.5764, 0.4906], ["P", "2i", 0.2154, 0.085, 0.8512], ["P", "2i", 0.2739, 0.5695, 0.1218], ["P", "2i", 0.4599, 0.4948, 0.2152], ["P", "2i", 0.4911, 0.9285, 0.4466], ["Se", "2i", 0.0053, 0.9419, 0.351], ["Se", "2i", 0.0126, 0.2454, 0.4858], ["Se", "2i", 0.0313, 0.5647, 0.3518], ["Se", "2i", 0.0996, 0.7644, 0.7789], ["Se", "2i", 0.1105, 0.2711, 0.8271], ["Se", "2i", 0.1139, 0.0019, 0.1673], ["Se", "2i", 0.1237, 0.5171, 0.1871], ["Se", "2i", 0.2448, 0.4886, 0.0001], ["Se", "2i", 0.2734, 0.0296, 0.9793], ["Se", "2i", 0.2725, 0.5155, 0.5657], ["Se", "2i", 0.2945, 0.1129, 0.5379], ["Se", "2i", 0.2959, 0.7768, 0.1279], ["Se", "2i", 0.3574, 0.4507, 0.8195], ["Se", "2i", 0.3692, 0.7668, 0.4687], ["Se", "2i", 0.3741, 0.0831, 0.7886], ["Se", "2i", 0.3789, 0.0112, 0.3269], ["Se", "2i", 0.4181, 0.2947, 0.2186], ["Se", "2i", 0.468, 0.6175, 0.3277]], "relaxed_in": "r²SCAN+rVV10", "starting_structure": "a measured one from the Crystallography Open Database"}, "ground_state": {"method": "r²SCAN+rVV10", "program": "our DFT code", "energy_above_hull_meV_per_atom": 0, "magnetic_order": "none"}, "notes_on_the_results": {"notes": ["VASP then ran HSE06 on five of the defect's structures and on the perfect cell, with the atoms held. Those are the states that were stable in r²SCAN or might become so, and the hybrid hasn't tested any other charge. The valence-band top is the perfect cell's highest level, moved by r²SCAN's step from its k-point to the true top, and the gap of 2.3 eV is HSE06's by our DFT code. These values leave out spin–orbit coupling, which hardly changes the ground state's gap.", "The study in r²SCAN has these doubts. At a charge of +2, but for the move of the valence-band top to HSE06's, holes are bound hardly more deeply than in the perfect crystal, if at all, and may lie on the host. So that charge isn't counted. Two or more of the vacancy's holes can bond the anions around it in many ways, and the search began from few of those. In our tests on cations' vacancies a wider one lowered some states by over 1 eV, and changed the stable charges of 25 of 38, mostly by adding a positive one low in the gap. So at the charges that hold that many holes the energy may be too high, and a stable charge or a level may be missing or wrong. Whether a charge more positive than 0 is stable isn't known, since that turns on an energy that this method can't give. The hybrid ran only on its structures, so a level beside a charge of +2 isn't settled here either.", "As the Fermi level rises through the gap, the defect's charge seems to go from +2 to 0, then −1, then −2. (+2/0) isn't settled, and came out 0.23 eV above the valence-band top and 2.11 eV below the conduction-band bottom. It takes more than one electron at once, but there the charge +1 lies 0.01 eV higher, so near that a negative U isn't shown. (0/−1) lies 1.07 eV above the valence-band top and 1.27 eV below the conduction-band bottom. (−1/−2) lies 1.08 eV above the valence-band top and 1.25 eV below the conduction-band bottom.", "Counting from the valence-band top, the study from r²SCAN+rVV10's energies, in the same gap, has (+2/0) at 0.13 eV; (0/−1) at 1.01 eV; (−1/−2) at 1.11 eV. Not all of that study's levels are settled.", "At a charge of 0, one Se atom nearby moves 2.2 Å towards the site, and then has 3 Se at 2.45 to 2.85 Å and 1 P at 2.55 Å, while one other Se atom moves 1.4 Å towards the site. At a charge of −1, with one unpaired electron and 62% of the atoms' spin on two Se, one Se atom nearby moves 1.9 Å towards the site, and then has 1 P at 2.40 Å and 3 Se at 2.48 to 2.91 Å, while one other Se atom moves 1.2 Å towards the site. At a charge of −2, one Se atom nearby moves 1.6 Å towards the site, and then has 1 P at 2.33 Å and 1 Se at 2.44 Å, while one other Se atom moves 1.1 Å towards the site. At a charge of +2, one Se atom nearby moves 2.3 Å towards the site, and then has 1 P at 2.47 Å and 3 Se at 2.49 to 2.93 Å, while one other Se atom moves 1.4 Å towards the site, and two Se have formed a bond of 2.39 Å.", "At a charge of +2 at least one starting structure didn't settle, or rearranged the whole cell, and is left out. Much of the conduction-band bottom lies on Th, whose 5f levels r²SCAN+rVV10 misplaces, so the defect's levels are less sure than usual. That near the valence-band top, and at so high a charge, (+2/0) may not lie in the gap at all, given the error of the correction for the cell's size.", "The charge −1 is stable by only 0.01 eV, which is within this method's error, so it may not be stable at all.", "The remaining notes are on the crystal's structure and ground state.", "The crystal's relaxation began in space group P1 with 60 atoms in the primitive cell, and ended within 0.03 Å of the higher symmetry of space group P-1."], "on_the_method": {"known_error": "This sort of defect wasn't checked systematically, but donors' levels deeper than 0.1 eV were 0.3 eV from measured ones on average, and anion vacancies' 0.5 eV."}}, "run_times": {"this_property": ["Our DFT code, r²SCAN single point (60 atoms, 9 k-points): 5 s on one H100 GPU.", "Our DFT code, r²SCAN single point (60 atoms, 24 k-points): 73 s on 16 vCPUs (Intel Xeon).", "Our DFT code, r²SCAN single point with band energies, 4 runs (60 atoms): from 32 s (12 k-points, bands at 4 k-points) to 3.4 min (9 k-points, bands at 15 k-points) on 16 vCPUs (AMD EPYC), summing to 7.5 min.", "Our DFT code, HSE06 single point with band energies (60 atoms, 4 k-points, bands at 3 k-points): 37 min on 32 vCPUs (AMD EPYC).", "Our DFT code, r²SCAN DFPT Γ-point phonons, permittivity and Born charges with their ground state (60 atoms, 12 k-points, further k-points of its own for the field's response): 35 s on one H100 GPU.", "pydefect, finite-size charge corrections, 22 runs: 2 to 3 s each on 4 vCPUs (AMD EPYC), summing to 56 s.", "Its runs, timed or not, include those on the perfect crystal, and the semilocal search for the defect's structures."]}}